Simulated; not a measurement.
{"formula": "GdAgGe", "space_group": "P-62m", "property": "relaxed structure and ground state", "method": {"name": "RPBE", "program": "dft", "in_general": "The crystal is relaxed with density functional theory in a plane-wave PAW code, using RPBE, a GGA functional, with spin. DFT starts from a learned potential's guess (PET-MAD or PET-OMat) where that lies near the starting structure, and from the starting structure too where the guess goes far. A few collinear magnetic orders are tried wherever a moment survives, and the relaxation keeps the starting symmetry unless such an order lowers it. All this is at 0 K, for perfectly ordered crystals, without zero-point energy, spin–orbit coupling, a Hubbard U or long-range dispersion forces."}, "structure": {"cell": {"a": 7.32, "c": 4.306}, "sites": [["Gd", "3f", 0.4151, 0, 0], ["Ag", "3g", 0.7494, 0, 0.5], ["Ge", "1a", 0, 0, 0], ["Ge", "2d", "1/3", "2/3", 0.5]], "relaxed_in": "RPBE", "starting_structure": "a measured one from the Crystallography Open Database", "before_relaxation": {"space_group": "P-62m", "cell": {"a": 7.165, "c": 4.234}, "sites": [["Gd", "3f", 0.4167, 0, 0], ["Ag", "3g", 0.7513, 0, 0.5], ["Ge", "1a", 0, 0, 0], ["Ge", "2d", "1/3", "2/3", 0.5]]}}, "values": {"volume_Å3_per_atom": 22.2, "density_g_per_cm3": 8.42, "formation_energy_eV_per_atom": -0.625, "band_gap_eV": 0.0, "magnetic_order": "antiferromagnetic", "net_spin_moment_μB_per_formula_unit": 0.0, "largest_atomic_spin_moment_μB": 6.98}, "measured": ["Measured at an unlisted temperature: a = 7.165 Å and c = 4.234 Å (Gibson et al., Journal of Alloys and Compounds, 1996; COD 1509361). The relaxed volume is 6.2% larger. In the measured cell, the relaxed fractional coordinates put every atom within 0.02 Å of its measured place."], "notes_on_the_results": {"notes": ["Relaxed GdAgGe: space group P-62m, 9 atoms in the primitive cell, 22.20 Å³ per atom, 8.42 g/cm³", "Neighbours: Gd has 5 Ge (1 at 3.04 and 4 at 3.08 Å), 6 Ag (2 at 3.26 and 4 at 3.41 Å) and 4 Gd at 3.81 Å. Ag has 4 Ge (2 at 2.79 and 2 at 2.83 Å), 2 Ag at 3.18 Å and 6 Gd (2 at 3.26 and 4 at 3.41 Å). Ge1 has 6 Ag at 2.83 Å and 3 Gd at 3.04 Å. Ge2 has 3 Ag at 2.79 Å and 6 Gd at 3.08 Å.", "Formation energy: −0.625 eV per atom, from ferromagnetic hcp Gd (space group P6_3/mmc), fcc Ag (space group Fm-3m) and Ge (space group Fd-3m).", "Magnetism: undecided, since the lowest states are too close to rank with confidence. One has a net moment of 7.0 μB per formula unit, and the results here are for another, which is antiferromagnetic, with no net moment. Spins are opposed in 1/3 of the Gd–Gd pairs at 3.81 Å and in none at 4.31 Å. The spins form (100) layers 1.1 to 2.6 Å apart, three up and three down. The moments within atomic spheres, whose radii are about 0.4 of each atom's shortest bond and so grow with it, are Gd ±6.98; Ge2 ±0.04 and ±0.01 μB.", "This is the lowest state found from eight collinear starts. On the structure relaxed from parallel spins, rougher runs with fewer k-points give the states these energies in meV per Gd, by the share of Gd–Gd pairs that are opposed: this order (1/3 at 3.81 Å, none at 4.31 Å and 2/3 at 5.26 Å), −1.5; parallel, 0; 2/3 at 3.81 Å, none at 4.31 Å and 2/3 at 5.26 Å, +1.5; 2/3 at 3.81 Å, none at 4.31 Å and none at 5.26 Å, +2.0. With the full k-points, and relaxed only where that promised a gain, this state lies 1.8 meV per Gd below parallel spins. Relaxing this order promised next to no gain, so its structure is the one to which the parallel start relaxed. The list leaves out further states, from +3.8 up.", "Band gap (RPBE): none, as the valence and conduction bands overlap, by at least 0.17 eV. The density of states at the Fermi level, averaged over about 0.1 eV, is 0.11 per eV per atom."]}, "run_times": {"this_calculation": ["RPBE single point, 8 runs (spin-polarised): from 10 s (9 atoms, 96 k-points) to 44 s (18 atoms, 100 k-points, light settings) on 4 vCPUs (AMD EPYC), summing to 3.0 min.", "RPBE single point, 5 runs (18 atoms, spin-polarised): from 20 s (144 k-points, light settings) to 99 s (288 k-points) on 16 vCPUs, summing to 3.4 min.", "RPBE relaxation (9 atoms, 225 k-points, spin-polarised, 6 steps): 30 s on 4 vCPUs (AMD EPYC).", "RPBE single point with band energies, 3 runs (18 atoms, 288 k-points, spin-polarised): from 95 s (bands at 30 k-points) to 4.7 min (bands at 178 k-points) on 16 vCPUs, summing to 8.6 min.", "Together these used 3.4 vCPU-hours."]}}